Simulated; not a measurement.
{"formula": "C20H32O6", "space_group": "C2", "property": "Bader charges", "method": {"name": "r²SCAN+rVV10, with Bader's analysis of the density", "program": "our DFT code", "known_error": "In our tests on over 100 crystals, our DFT code's and VASP's mean charges of an element differed by 0.01 e in the median, and by about 0.3 e at most, in perchlorates, where our DFT code's match a calculation with all the electrons."}, "notes": ["Sites are numbered by element in the order of the structure's list, and are given only where an element's atoms differ by 0.05 e or more.", "A Bader charge is not an oxidation state: in a salt it's usually smaller, and in an alloy it also counts how the atoms share the space.", "Our own script averages the atoms' charges, and gives any maximum of the density on a bond between two like atoms of a non-metal or metalloid to those atoms.", "The remaining notes are on the crystal's structure and ground state.", "In a crystal of molecules, the gap in r²SCAN+rVV10 was typically 35 to 45% narrower than by G₀W₀ in our tests."], "values": {"mean_charges_e": {"C": 0.3, "H": 0.03, "O": -1.17}, "charges_of_unlike_sites_e": {"C1": 0.06, "C2": -0.02, "C3": 0.54, "C4": 0.43, "C5": -0.04, "C6": -0.05, "C7": 1.63, "C8": -0.04, "C9": 0.02, "C10": 0.47, "H1": 0.02, "H2": 0.03, "H3": 0.01, "H4": 0.07, "H5": 0.06, "H6": 0.01, "H7": 0.0, "H8": 0.05, "H9": 0.03, "H10": 0.0, "H11": 0.0, "H12": 0.06, "H13": 0.04, "H14": 0.05, "H15": 0.04, "H16": 0.05, "O1": -1.15, "O2": -1.12, "O3": -1.24}, "mean_basin_volumes_Å3": {"C": 8.3, "H": 6.6, "O": 16.0}}, "structure": {"cell": {"a": 17.351, "b": 5.446, "c": 12.725, "beta": 126.31}, "sites": [["C", "4c", 0.0073, -0.0248, 0.2342], ["C", "4c", 0.0395, 0.8296, 0.1637], ["C", "4c", 0.0578, 0.1888, 0.8514], ["C", "4c", 0.0877, 0.3461, 0.7828], ["C", "4c", 0.0908, 0.0677, 0.3655], ["C", "4c", 0.1008, 1, 0.474], ["C", "4c", 0.1433, 0.2792, 0.6547], ["C", "4c", 0.1593, 0.2407, 0.3679], ["C", "4c", 0.1797, 0.0864, 0.6088], ["C", "4c", 0.1926, 0.2622, 0.0693], ["H", "4c", 0.0224, 0.7528, 0.9266], ["H", "4c", 0.0357, 0.8561, 0.75], ["H", "4c", 0.0186, 0.3104, 0.8742], ["H", "4c", 0.0256, 0.4353, 0.6971], ["H", "4c", 0.0496, 0.8739, 0.4673], ["H", "4c", 0.0776, 0.9449, 0.138], ["H", "4c", 0.0869, 0.68, 0.2251], ["H", "4c", 0.1387, 0.4881, 0.8469], ["H", "4c", 0.1573, 0.4219, 0.4034], ["H", "4c", 0.1467, 0.3857, 0.0785], ["H", "4c", 0.1425, 0.2645, 0.2713], ["H", "4c", 0.2075, 0.9316, 0.6759], ["H", "4c", 0.2333, 0.1765, 0.4317], ["H", "4c", 0.2371, 0.3734, 0.0528], ["H", "4c", 0.2374, 0.1708, 0.6103], ["H", "4c", 0.2393, 0.1613, 0.1603], ["O", "4c", 0.1314, 0.1862, 0.7418], ["O", "4c", 0.137, 0.086, 0.9696], ["O", "4c", 0.126, 0.4904, 0.6178]], "relaxed_in": "r²SCAN+rVV10", "starting_structure": "a measured one from the Crystallography Open Database"}, "ground_state": {"method": "r²SCAN+rVV10", "program": "our DFT code", "energy_above_hull_meV_per_atom": 169, "magnetic_order": "none"}, "notes_on_the_results": {"notes": ["The basins leave out 2% of the cell, where the density is under 0.001 electrons per bohr³.", "The remaining notes are on the crystal's structure and ground state.", "Its volume ends 8% smaller than in the measured structure from which it began. The calculation leaves out thermal and zero-point expansion."]}, "run_times": {"this_property": ["Our DFT code, r²SCAN+rVV10 single point with Bader charges (58 atoms, 108 k-points): 42 s on 16 vCPUs (AMD EPYC)."]}}